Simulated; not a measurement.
{"formula": "KAlBr4", "space_group": "Pnna", "property": "lattice thermal conductivity", "of": {"temperature_K": 300}, "method": {"name": "the phonons' Boltzmann equation with three-phonon, four-phonon and isotope scattering, and wave-like tunnelling between branches, on forces from r²SCAN+rVV10", "program": "The DFT code, phono3py 4.13 and FourPhonon 1.3, with our own scripts for the force constants", "known_error": "In our test of r²SCAN near 300 K on 7 crystals with such strongly damped phonons, it was typically a factor of 1.4 from the measured value, and mostly too low."}, "notes": ["The crystal is taken as perfectly ordered, and any mixing of its elements on one kind of site, as in a solid solution, would usually lower the conductivity, and greatly if their masses differ widely.", "The conductivity is a mean over directions, for the perfect lattice as it is at 0 K, whether or not that survives to this temperature.", "The force constants were fitted to the forces in 58 randomly displaced supercells, with Born charges found by perturbation theory with r²SCAN.", "The strongest bonds set the cubic forces' share, which says little of a loosely held atom.", "The carriers' medians are weighted by the heat that each mode carries, and that of the free path needn't be the product of the other two. These medians follow whichever modes still carry the heat, so more scattering can raise them.", "Branches are counted from the lowest at each wavevector.", "The phonons' mesh has 175 wavevectors, and a listed mode's share of the heat is that of all its equivalent wavevectors together. The modes nearest Γ also stand for the longer waves that the mesh misses, so their shares, and those of the lowest frequencies, depend on the mesh. The four-phonon rates are sampled at random, so the lifetime and share of a mode that is scattered mostly that way can be far off.", "Tunnelling between branches is in the conductivity, and is left out of the shares of the heat and of the medians.", "An element's sites are numbered in the order in which the structure lists them.", "Wavevectors q are in the reciprocal axes of the conventional cell.", "The remaining notes are on the crystal's structure and ground state.", "The gap of a halide in r²SCAN+rVV10 is typically 25 to 35% too narrow, by our tests."], "caution": "Some of these results are doubtful; see the notes after them.", "values": {"conductivity_W_per_m_K": 0.36, "conductivity_by_axis_W_per_m_K": {"a": 0.4, "b": 0.41, "c": 0.28}, "isotopically_pure_conductivity_W_per_m_K": 0.36, "conductivity_in_100_nm_grains_W_per_m_K": 0.34, "conductivity_by_axis_within_one_100_nm_grain_W_per_m_K": {"a": 0.37, "b": 0.39, "c": 0.26}, "frequency_below_which_heat_is_carried_in_100_nm_grains_cm-1": {"50%": 24, "90%": 377}, "percent_of_heat_by_the_lowest_three_branches_in_100_nm_grains": 49, "lattice_thermal_diffusivity_mm2_per_s": 0.3, "isochoric_heat_capacity_MJ_per_m3_K": 1.2, "heat_carriers": {"median_free_path_nm": 4.9, "median_speed_km_per_s": 1.1, "median_lifetime_ps": 4.1, "percent_of_heat_capacity_that_carries_half_the_heat": 1.2}, "frequency_below_which_heat_is_carried_cm-1": {"50%": 23, "90%": 130}, "percent_of_heat_by_frequency_cm-1": {"0 to 50": 78, "50 to 100": 8, "100 to 150": 4, "150 to 200": 0, "200 to 250": 0, "250 to 300": 0, "300 to 350": 0, "350 to 400": 4, "400 to 450": 5}, "percent_of_heat_by_branch": {"1": 18, "2": 20, "3": 13, "4": 11, "5": 3, "6": 1, "7 to 72": 33}, "modes_that_carry_the_most_heat": [{"branch": 3, "at": "q = (1/7, 0, 0)", "equivalent_wavevectors": 2, "frequency_cm-1": 18, "speed_km_per_s": 2.7, "lifetime_ps": 12, "percent_of_heat": 4.5}, {"branch": 3, "at": "q = (0, 1/5, 0)", "equivalent_wavevectors": 2, "frequency_cm-1": 16, "speed_km_per_s": 2.3, "lifetime_ps": 12, "percent_of_heat": 3.3}, {"branch": 2, "at": "q = (1/7, 1/5, 0)", "equivalent_wavevectors": 4, "frequency_cm-1": 12, "speed_km_per_s": 1.3, "lifetime_ps": 17, "percent_of_heat": 2.7}, {"branch": 4, "at": "q = (1/7, 0, 1/5)", "equivalent_wavevectors": 4, "frequency_cm-1": 23, "speed_km_per_s": 2.3, "lifetime_ps": 5.8, "percent_of_heat": 2.6}, {"branch": 4, "at": "q = (0, 0, 1/5)", "equivalent_wavevectors": 2, "frequency_cm-1": 18, "speed_km_per_s": 2.6, "lifetime_ps": 7.0, "percent_of_heat": 2.5}, {"branch": 1, "at": "q = (1/7, 1/5, 1/5)", "equivalent_wavevectors": 8, "frequency_cm-1": 14, "speed_km_per_s": 1.2, "lifetime_ps": 10, "percent_of_heat": 2.4}, {"branch": 2, "at": "q = (1/7, 1/5, 1/5)", "equivalent_wavevectors": 8, "frequency_cm-1": 18, "speed_km_per_s": 1.6, "lifetime_ps": 5.8, "percent_of_heat": 2.2}, {"branch": 4, "at": "q = (1/7, 1/5, 0)", "equivalent_wavevectors": 4, "frequency_cm-1": 24, "speed_km_per_s": 2.1, "lifetime_ps": 5.0, "percent_of_heat": 2.0}], "heat_capacity_weighted_anharmonic_linewidth_percent_of_frequency": 6.4, "cubic_forces_at_classical_thermal_displacements_percent_of_harmonic": 21, "four_phonon_percent_of_heat_carrying_phonons_scattering": 25, "tunnelling_percent_of_conductivity": 40}, "structure": {"cell": {"a": 7.622, "b": 10.12, "c": 10.104}, "sites": [["K", "4d", 0.1751, 0.25, 0.25], ["Al", "4c", 0.25, 0, 0.681], ["Br", "8e", 0.0112, 0.0458, 0.8156], ["Br", "8e", 0.1674, 0.6782, 0.9476]], "relaxed_in": "r²SCAN+rVV10", "starting_structure": "a guess, made by putting other elements into another crystal's structure, and relaxing or resizing it with learned potentials"}, "ground_state": {"method": "r²SCAN+rVV10", "program": "dft", "energy_above_hull_meV_per_atom": 0, "magnetic_order": "none"}, "notes_on_the_results": {"notes": ["The conductivity would be 36% higher without four-phonon scattering, and unchanged in the relaxation-time approximation.", "Our own correction for the longest sound waves, which phono3py's mesh samples poorly, gives 9% of the conductivity.", "The grains' walls are taken to scatter every phonon. The conductivity in grains includes 0.14 W/(m K) of tunnelling, which was calculated again with the walls' scattering added to the modes' widths. The values by axis within one grain include tunnelling.", "Tunnelling isn't calculated again for the mean values without four-phonon scattering and with one isotope of each element, but is held at 0.14 W/(m K).", "By the fitted force constants, the lowest optical mode at Γ is 17 cm⁻¹, moving the atoms mostly along b, with 83% of its kinetic energy on Br (43% on Br2 and 41% on Br1) and 10% on K; and the lowest mode of the waves that double the cell, at q = (0, 0, 1/2), is 13 cm⁻¹, moving the atoms mostly along b, with 85% of its kinetic energy on Br (47% on Br2 and 37% on Br1). Under 40 cm⁻¹ the fit can be off by tens of cm⁻¹, and can hide a weak instability. A mode can be low because its atoms are heavy, so these shares needn't show which atom is held most loosely.", "At 300 K its phonons are strongly damped. Heat then also shifts their frequencies, which is left out, and can change the value by a third or more.", "A separate calculation of its harmonic spectrum, by frozen waves, found no imaginary mode at its own wavevectors."]}, "run_times": {"this_property": ["Drawing of randomly displaced supercells: 2 s on 4 vCPUs (AMD EPYC).", "r²SCAN+rVV10 single point, 62 runs: from 7 s (72 atoms, 1 k-point) to 49 s (120 atoms, 2 k-points) on 16 vCPUs, summing to 22 min.", "r²SCAN DFPT permittivity and Born charges with their ground state (24 atoms, 3×3×3 k-mesh, further k-points of its own for the field's response): 20 s on 16 vCPUs (Intel Xeon).", "phono3py and FourPhonon, phonon Boltzmann transport with three-phonon scattering and randomly sampled four-phonon processes, after a fit of force constants to given forces (24 atoms, 175 three-phonon q-points): 3.3 min on 16 vCPUs (Intel Xeon).", "Together these used 6.8 vCPU-hours."]}}